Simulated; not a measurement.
{"formula": "Ni5O4(AsO4)2", "space_group": "C2", "property": "orbital make-up of the electronic states", "method": {"name": "r²SCAN+U (U = 2.4 eV on Ni), with Löwdin's projections of the states", "program": "our DFT code", "known_error": "In our tests on eleven compounds of Cr to Ni, VASP's U, which acts on other orbitals than our DFT code's, gave the d states 1 to 9 points more of the valence edge, in one made the lowest empty state another band's, and moved the d states' centre up by up to 0.4 eV and the anion's p down by up to 0.6 in the five where those were compared, while another choice of orbitals often changes a share by 10 to 60% of itself."}, "notes": ["Our DFT code projects the states on free atoms' orbitals, made orthogonal by Löwdin's method, and our own script averages over energy, so counts and shares are approximate.", "A shell's centre is the mean energy of the middle 80% of its filled states, over all its element's atoms, and its marks are the means around their 10% and 90% points. Its count includes its share of the bonds, so a formally empty shell has one too.", "What a shell has below the lowest energy that is counted, as in the 2s bands of N, O and F, is left out, so its count can be short.", "Energies are from the valence-band top, and states are counted down to −12 eV, or −17 for As 4s. A shell may have gaps between its marks, so its centre is a mean and needn't be a level. Weight in a distant band can pull a mark far out, and the centre too.", "The U lowers the filled states of the shell that it acts on and raises the empty ones, so these figures depend on its size.", "The shares of the highest filled and the lowest empty state are means over any states that are degenerate with them. Those within 0.3 eV can differ, since a flatter band nearby can outweigh that state.", "The rest of the states lies in shells that aren't named, such as most elements' outer s, or in no orbital, as between the atoms. Most metals' empty p shells aren't projected on, so their neighbours' counts and shares take in part of that weight.", "The remaining notes are on the crystal's structure and ground state.", "In our tests on oxides, the gap in r²SCAN with a U missed measured ones by 0.5 eV on average, and was about as often too wide as too narrow.", "r²SCAN+U can choose the wrong magnetic order, or give one to a crystal that really has none.", "With a U, an order of the d orbitals can distort a crystal far more than it really does."], "caution": "The crystal's structure or ground state is in some doubt; see the notes after the results.", "values": {"filled_shells": {"Ni 3d": {"electrons_per_atom": 8.1, "centre_eV": -3.61, "lower_mark_eV": -6.1, "upper_mark_eV": -1.5}, "As 4s": {"electrons_per_atom": 0.5, "centre_eV": -10.07, "lower_mark_eV": -10.4, "upper_mark_eV": -6.8}, "As 4p": {"electrons_per_atom": 1.2, "centre_eV": -6.12, "lower_mark_eV": -7.4, "upper_mark_eV": -3.0}, "O 2p": {"electrons_per_atom": 5.0, "centre_eV": -3.78, "lower_mark_eV": -7.0, "upper_mark_eV": -1.3}}, "shares_within_0.3_eV_of_the_valence_band_top_percent": {"O 2p": 62, "Ni 3d": 33, "As 4p": 1, "the rest": 4}, "shares_within_0.3_eV_of_the_conduction_band_bottom_percent": {"O 2p": 60, "Ni 3d": 35, "As 4p": 1, "the rest": 4}, "shares_of_the_highest_filled_state_percent": {"O 2p": 66, "Ni 3d": 31, "As 4p": 1, "the rest": 3}, "shares_of_the_lowest_empty_state_percent": {"O 2p": 56, "Ni 3d": 39, "As 4p": 1, "the rest": 4}, "other_spins_edge_below_the_valence_band_top_eV": 0.51, "other_spins_edge_above_the_conduction_band_bottom_eV": 0.58, "top_and_bottom_have_opposite_spins": false}, "structure": {"cell": {"a": 9.328, "b": 8.63, "c": 5.054, "beta": 96.25}, "sites": [["Ni", "2a", 0, 0, 0], ["Ni", "2a", 0, 0.3314, 0], ["Ni", "2a", 0, 0.6637, 0], ["Ni", "2b", 0, 0.4887, 0.5], ["Ni", "2b", 0, 0.8428, 0.5], ["As", "4c", 0.1846, 0.1662, 0.5522], ["O", "4c", 0.0905, 0.4939, 0.8451], ["O", "4c", 0.0928, 0.8314, 0.8615], ["O", "4c", 0.1175, 0.1676, 0.8567], ["O", "4c", 0.1304, 0.009, 0.3735], ["O", "4c", 0.1305, 0.6623, 0.3836], ["O", "4c", 0.1309, 0.3276, 0.3768]], "relaxed_in": "r²SCAN+U (U = 2.4 eV on Ni)", "starting_structure": "a calculated one from the Materials Project"}, "ground_state": {"method": "r²SCAN+U", "program": "our DFT code", "energy_above_hull_meV_per_atom": 96, "magnetic_order": "ferrimagnetic"}, "notes_on_the_results": {"notes": ["The remaining notes are on the crystal's structure and ground state.", "The crystal's relaxation began in space group C2/m with 19 atoms in the primitive cell, and didn't keep that symmetry.", "The electrons with a U may settle in several states, and this is the lowest that a search found in this cell."]}, "run_times": {"this_property": ["Our DFT code, r²SCAN+U single point with density of states (19 atoms, 150 k-points, 891-point k-mesh for the density of states, spin-polarised): 3.8 min on 16 vCPUs (AMD EPYC)."]}}